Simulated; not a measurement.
{"formula": "Y2Te4O11", "space_group": "C2/c", "property": "Seebeck coefficient against doping and temperature", "of": {"carriers": "electrons"}, "method": {"name": "Boltzmann equation at a constant relaxation time, on HSE06's bands with spin–orbit coupling, as our own script fitted them to its levels and r²SCAN's", "program": "The DFT code and BoltzTraP2 26.3.1", "known_error": "In our only tests with gaps over 1 eV in r²SCAN, on three oxides and TiCoSb, whose gaps reach 2.2 eV, it fell short of all 14 measured coefficients, typically by a third. Our checks add no k-points between the lines that a note describes, so a value can occasionally be off by several times what they show, above all where many bands cross near an edge, as in a supercell."}, "notes": ["Each mass is that of one parabolic band with as many electrons and the same conductivity or Seebeck coefficient.", "The values without an axis are for grains of all orientations side by side. In so low a symmetry the axes are the conductivity's principal ones, which are found anew at each doping and temperature.", "While one sign of carrier conducts, the coefficient depends on how the relaxation time changes with energy, and not on its length. The second set of values has scattering in proportion to the density of states, which in doped crystals missed measurements by more, nearly always falling short, and sometimes had the wrong sign.", "Doping only moves the Fermi level in the static crystal's bands, which is crude at 10²¹ per cm³. Phonon drag and polarons are left out, and whether the crystal can be so doped or so heated isn't calculated.", "The remaining notes are on the crystal's structure and ground state.", "The gap in r²SCAN is typically 20 to 30% too narrow, by our tests."], "caution": "Some of these results are doubtful; see the notes after them.", "values": {"net_doping_per_cm3": [1e+18, 1e+19, 1e+20, 1e+21], "seebeck_coefficient_microvolt_per_K": {"300 K": [-678, -480, -284, -103], "600 K": [-748, -550, -352, -158], "900 K": [-782, -584, -385, -188]}, "seebeck_coefficient_with_scattering_by_density_of_states_microvolt_per_K": {"300 K": [-618, -421, -231, -92], "600 K": [-720, -522, -325, -142], "900 K": [-762, -564, -366, -172]}, "seebeck_coefficient_by_axis_microvolt_per_K": {"best conducting": {"300 K": [-653, -455, -258, -138], "600 K": [-778, -579, -381, -179], "900 K": [-800, -602, -403, -202]}, "second": {"300 K": [-724, -526, -330, -68], "600 K": [-717, -519, -320, -127], "900 K": [-757, -558, -360, -166]}, "third": {"300 K": [-660, -462, -266, -91], "600 K": [-738, -539, -342, -152], "900 K": [-778, -580, -382, -187]}}, "conductivity_over_relaxation_time_1e18_per_ohm_m_s": {"300 K": [0.011, 0.11, 1.1, 8.4], "600 K": [0.008, 0.08, 0.79, 7.0], "900 K": [0.0065, 0.065, 0.65, 5.9]}, "conductivity_over_relaxation_time_by_axis_1e18_per_ohm_m_s": {"best conducting": {"300 K": [0.016, 0.16, 1.5, 11], "600 K": [0.011, 0.11, 1.1, 11], "900 K": [0.01, 0.1, 1.0, 9.7]}, "second": {"300 K": [0.011, 0.11, 1.1, 10], "600 K": [0.0094, 0.094, 0.91, 7.1], "900 K": [0.0067, 0.067, 0.66, 5.6]}, "third": {"300 K": [0.0056, 0.056, 0.53, 3.6], "600 K": [0.0036, 0.036, 0.36, 3.0], "900 K": [0.0029, 0.029, 0.28, 2.6]}}, "fermi_level_above_the_conduction_band_bottom_eV": {"300 K": [-0.14, -0.08, -0.02, 0.06], "600 K": [-0.34, -0.22, -0.1, 0.04], "900 K": [-0.56, -0.38, -0.2, 0.0]}, "conductivity_mass_in_electron_masses": {"300 K": [2.6, 2.6, 2.7, 3.4], "600 K": [3.5, 3.5, 3.6, 4.0], "900 K": [4.3, 4.3, 4.4, 4.8]}, "seebeck_mass_in_electron_masses": {"300 K": [4.2, 4.2, 4.2, 3.7], "600 K": [3.6, 3.6, 3.6, 3.3], "900 K": [3.1, 3.1, 3.1, 2.9]}, "highest_power_factor_over_relaxation_time_1e10_W_per_m_K2_s": {"300 K": 12, "600 K": 18, "900 K": 21}, "doping_at_that_power_factor_per_cm3": {"300 K": 4e+20, "600 K": 7e+20, "900 K": 1e+21}, "seebeck_coefficient_at_that_power_factor_microvolt_per_K": {"300 K": -176, "600 K": -183, "900 K": -188}, "gap_of_these_bands_eV": 4.62}, "structure": {"cell": {"a": 12.41, "b": 5.129, "c": 16.137, "beta": 105.62}, "sites": [["Y", "8f", 0.1188, 0.2487, 0.0367], ["Te", "8f", 0.121, 0.2206, 0.6985], ["Te", "8f", 0.1287, 0.2194, 0.3744], ["O", "4e", 0, 0.652, 0.25], ["O", "8f", 0.0242, 0.0813, 0.5959], ["O", "8f", 0.0707, 0.3906, 0.4553], ["O", "8f", 0.1464, 0.4444, 0.1671], ["O", "8f", 0.2075, 0.0448, 0.9465], ["O", "8f", 0.2468, 0.0642, 0.6263]], "relaxed_in": "r²SCAN", "starting_structure": "a calculated one from the Materials Project"}, "ground_state": {"method": "r²SCAN", "program": "dft", "energy_above_hull_meV_per_atom": 0, "magnetic_order": "none"}, "notes_on_the_results": {"notes": ["The bands are r²SCAN's, corrected by a fit to HSE06's own levels at 36 k-points. Near the edges the fit misses a point that is left out of it by about 3 meV, on average.", "The bands have a gap of 4.62 eV, against a gap of 3.80 eV in r²SCAN with spin–orbit coupling.", "The sums count the calculated bands' states within 1.2 eV of the band edges, with BoltzTraP2's limit on the Fermi function's argument (fd._FD_XMAX) set to 60. For the second set, our script finds the mean squared velocity at each energy in bins of 0.005 meV, on up to eight randomly shifted k-meshes.", "BoltzTraP2 interpolated the bands from 1,071 k-points that symmetry leaves distinct, and misses further points near the edges by about 1 meV. The crystal's lattice planes lie up to 15.5 Å apart, so each k-point near a band edge was put on a line of 16 across the zone, at right angles to those planes. As a check, the sums were repeated with lines of half as many, and with a Fourier series that is smoother from one line to the next, each time with other random shifts. That changes the given tables of Seebeck coefficients and conductivities by 2% or less, with a coefficient's size taken as at least 86 μV/K and at most 500.", "The highest power factor is sought among the dopings of 10¹⁷ to 10²¹ per cm³ that give the coefficient the carriers' own sign, and leave the Fermi level within 0.5 eV of the gap. At 900 K it is still rising at one of those limits."]}, "run_times": {"this_property": ["r²SCAN+SOC single point with band energies, 8 runs (34 atoms, 25 k-points): from 35 s (bands at 6 k-points) to 80 s (bands at 40 k-points) on 16 vCPUs (Intel Xeon), summing to 8.3 min.", "Gaussian-process model of a hybrid's correction to the bands, 3 runs: 1 to 2 s each on 4 vCPUs (AMD EPYC), summing to 5 s.", "HSE06+SOC single point with band energies, 5 runs (34 atoms, 12 k-points, bands at 6 k-points, light settings): 3.1 to 3.9 min each on 32 vCPUs (Intel Xeon), summing to 18 min.", "r²SCAN+SOC single point with band energies, 17 runs (34 atoms, 25 k-points): from 95 s (bands at 52 k-points) to 5.1 min (bands at 51 k-points) on 16 vCPUs (Intel Xeon), summing to 51 min.", "BoltzTraP2, band interpolation and Boltzmann transport, 3 runs (34 atoms, 19 bands): from 27 s (542 irreducible k-points) to 53 s (1,071 irreducible k-points) on 4 vCPUs, summing to 2.2 min.", "Together these used 26 vCPU-hours."]}}